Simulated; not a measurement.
{"step": "Al(CH3)3Cl* + MoCl3* → Al(CH3)2Cl* + Mo(CH3)Cl3*", "face": "Mo(110)", "about": "Part of a network of reactions for the thermal atomic layer deposition of Mo on itself. The slab was cut from the crystal at rev-vdW-DF2's lattice (a = 3.149 Å), and is 6.7 Å thick, with its lowest 50% of atoms held. In rev-vdW-DF2's tests of this slab with Cl, CO and an adatom, a finer k-mesh than the energies' moved an energy of adsorption by up to 0.03 eV (1.5%), a wider cell (where the site was the same) by 0.02 eV (0.8%), and more held layers by 0.02 eV (0.9%), where the percentages are of those energies' mean size. ", "method": "Plane-wave PAW DFT in our DFT code. rev-vdW-DF2 made the structures and vibrations, from starts that learned potentials proposed, and r²SCAN+rVV10, optB88-vdW and RPBE are single points on those structures. optB88-vdW is close kin to rev-vdW-DF2, so their agreement shows little, and RPBE has no dispersion, so it binds large fragments too weakly. A star marks what is adsorbed. Each fragment is alone in its cell on a clean face, where a film that grows is crowded and rough. Energies are electronic, with no zero-point energy unless they say so. The slab is Mo64, with its lowest 32 atoms held, in a cell of 1.12 nm² by 25 Å, with a dipole correction. Its k-mesh is 2×2 shifted for structures and 3×3 for energies, which are extrapolated from a Gaussian smearing of 0.2 eV. Each energy had a search for lower electronic states. rev-vdW-DF2's also tested for a magnet, and the other methods have spin only where it found one. Reactants and products are each at their lowest found, and apart, from runs that aren't among those timed here. For a metal complex that any cycle doses, a whole silane, H2, O2, O3 and N2O, that is only among the forms in which it lands from the gas.", "search": "The learned potential PET-MAD began 36 scans and 80 guesses with the bonds half made, and refined the lowest.", "known_errors": ["Against 9 binding energies of H, O and small molecules on Ru, Rh and Ir, derived from measurements, the mean absolute error was 0.33 eV (29% of the mean size) in rev-vdW-DF2, 0.49 (43%) in r²SCAN+rVV10, 0.33 (29%) in optB88-vdW and 0.29 (25%) in RPBE. In rev-vdW-DF2, all of them were too strong. RPBE's error is mostly that of NH₃ and two alkanes, which it binds too weakly or not at all. In rev-vdW-DF2, 7 differences between them of over 0.2 eV (0.61 on average) were 25% off, and 100% had the right sign. So rev-vdW-DF2 missed our pass mark (0.2 eV and 25%, with differences under 50% off and 85% right in sign). Trends between faces are barely tested. No measured case had a halogen, a precursor or a large ligand, or was on Mo or a compound.", "In all 26 whole reactions that were checked against tabulated enthalpies (of metal halides, carbonyls and RuO₄), all four methods put the way from the gaseous precursor to the film too far uphill, by a mean 1.6 to 1.9 eV a molecule (47% to 57% of the mean size). Their spread doesn't show this error, and how it's shared among the steps is unknown.", "A random 162 steps were searched again on PET-MAD alone, about three times as hard and from another seed. In rev-vdW-DF2 its top was over 0.1 eV lower (about 14% of a typical barrier) in 24, and that much higher in 11. Only 10 of the lower ones were converged saddles that lead to the products, and those were at most 0.5 eV lower.", "As a test of the program alone, VASP made r²SCAN+rVV10 single points on the same structures for 1099 steps of smaller fragments without spin. Its barriers differed from our DFT code's by a mean 0.004 eV (0.6% of their mean size), and by at most 0.03."], "outcome": "Its barrier is unknown, which doesn't show that the step is slow. The search with the potential found no path from these reactants to these products.", "reaction_energy_eV": {"rev-vdW-DF2": -1.51, "r²SCAN+rVV10": -1.63, "optB88-vdW": -1.34, "RPBE": -0.94, "range": "0.69 eV, 51% of their mean size (0.29 eV without RPBE)", "signs": "agree"}, "doubts": ["Some of these results are doubtful; see the notes after them."], "notes_on_the_results": {"doubts": ["Al(CH3)3Cl* has a pose 1.23 eV lower in rev-vdW-DF2 that counts as broken, though its Al–C distance is only 2.76 Å, so its energy depends on where a bond is taken to end."]}, "run_times": ["a search for a fragment's poses with the learned potential PET-MAD (78 atoms): 819 s on 16 vCPUs (Intel Xeon).", "a search for a step's saddles with the learned potential PET-MAD (82 atoms): 1,045 s on 16 vCPUs (AMD EPYC)."]}